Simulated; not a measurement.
{"material": "amorphous SiO₂/largely crystalline HfO₂ with an oxide layer of 50% Al and 50% Tc", "family": "dipole layers between amorphous silica and largely crystalline hafnia", "design": {"dopant": "Tc", "codopant": "Al", "share": 50}, "added_cations_1e14_per_cm2": {"Al": 3.63, "Tc": 3.63}, "method": "Learned potentials made this structure. NEP89 quenched the two films, and PET-MAD relaxed them, and then, with every mass set to 25 u, melted the middle of the stack at 5000 K, held it at 3200 K for 4.5 ps, cooled it to 1400 K in 9 ps and then to 100 K, and relaxed it. r²SCAN at 500 eV (PAW, Γ point, dipole correction) then relaxed it for up to 12 steps, towards 0.12 eV/Å. Atoms tagged 0 stayed where the potentials put them, and those tagged 2 moved as one body. The undoped stacks' and crystalline oxides' values were calculated beforehand in the DFT code, with the same PAW files. A threshold shift is the vacuum step of a blank, which is the same stack with a layer of HfO₂, less this stack's. In trials with Tc alone, no chain of bonds joined the silica to the hafnia in 8 of 11 cells. The shift of such a cell is that of two separate faces with the oxide between them, and not of a bonded gate stack.", "check_against_measurements": "This method missed its check: for six elements, differences between mean shifts were 0.32 V off, where 0.25 was allowed and predicting no change gives 0.44. That supports a large change's direction, and not its size. The other quantities are unchecked. Measured with Al alone, in other stacks: +40 mV for each 10¹⁴/cm² (Suarez-Segovia et al., IEEE Electron Device Letters), and +0.12 V for 0.56 nm of its oxide (Zheng et al., IEEE Transactions on Electron Devices, 2022). No measured shift was compared for Tc.", "limits": "There is no silicon channel, gate metal or fixed charge, and the layer was put at the interface by hand. The potentials have no explicit long-range electrostatics. PET-MAD's energies favour large dipoles more than r²SCAN's do, so it probably exaggerates differences between layers. The slab's free faces can set its gap. The melt's height is fixed by an assumed volume for each oxide, which the added thickness mostly repeats.", "note": "This is one small glass. Its step scatters from glass to glass by 0.6 to 1.2 V, depending on the layer, so only the mean of many is a prediction. A state's shares are as the DFT code divides it among the atoms, and another division would give other shares.", "zero_of_the_shifts": "The blank only adds HfO₂ to HfO₂, which should shift nothing, yet its vacuum step lies 0.26 ± 0.05 V from that of the stack with no layer, for an unknown cause. So the zero of these shifts is unsure by about that much, and those from the blank were mostly more negative than the measured ones.", "r2SCAN": {"vacuum_step_hafnia_less_silica_eV": -0.359, "slab_gap_eV": 0.853, "highest_filled_state_shares": {"O": 0.93, "Si": 0.0, "Hf": 0.07, "Al": 0.0, "Tc": 0.0}, "lowest_empty_state_shares": {"O": 0.48, "Si": 0.0, "Hf": 0.01, "Al": 0.02, "Tc": 0.5}, "threshold_shift_V": -0.095, "largest_force_left_eV_per_angstrom": 0.068, "dopants": {"Al": {"effective_coordination_number": 4.04, "oxygen_bond_angstrom": 1.782, "share_of_its_oxygens_on_Si": 0.21, "share_of_its_oxygens_on_Hf": 0.29}, "Tc": {"effective_coordination_number": 3.95, "oxygen_bond_angstrom": 1.727, "share_of_its_oxygens_on_Si": 0.0, "share_of_its_oxygens_on_Hf": 0.44}}, "Si_O_Si_bridges": 46, "oxygens_on_one_Si": 4, "O_O_bonds": 0}, "structure_from_the_learned_potentials": {"cell_angstrom": [10.5, 10.5, 31.0], "elements": "O O Si Si Si O O O Si O O Si O O Si O Si O Si Si O O O O O Si O Si O O O O Si O Si Si O O Si O O O O Si O O O O O O Si O O Si O O O O O O Si O Si O Si Si O O O Si Si O O O O O O O Hf O O Hf O Hf O Hf Hf O Hf O Hf Hf O O Hf O O O Hf O O O O O O Hf O O Hf O O Hf O O Hf O Hf O Hf O Hf Hf Hf O Hf O Hf O O O Hf O O O O O O O O O Hf O O Hf Al O O O O O O O Tc O O O O Tc O Al O Al O O O O Tc O O O Al Tc", "tags": "1110001110011001101110100001111000000010001001111010111100111110101110002211112111212211122112112221222112211121111121111221221112121211221111121111111111111111111111111111", "positions_angstrom": [[4.887, 9.313, 10.855], [9.659, 0.794, 10.699], [0.323, 5.9, 10.942], [5.177, 0.056, 7.045], [10.236, 8.836, 7.431], [8.065, 0.122, 8.744], [7.071, 0.885, 18.994], [1.968, 9.984, 10.581], [6.549, 0.909, 12.616], [1.141, 4.42, 7.824], [4.697, 5.555, 5.864], [0.242, 1.541, 11.639], [10.065, 2.73, 12.473], [2.021, 5.082, 5.46], [1.091, 3.98, 6.258], [1.236, 8.363, 12.761], [4.705, 9.162, 12.462], [6.965, 6.523, 7.008], [9.089, 10.077, 9.843], [4.786, 4.765, 9.66], [1.106, 6.322, 9.589], [5.476, 10.496, 8.608], [8.042, 6.859, 9.377], [4.266, 1.364, 6.646], [8.49, 2.088, 7.015], [3.159, 6.142, 5.99], [2.283, 10.496, 5.674], [5.193, 0.243, 10.144], [1.342, 5.652, 12.143], [1.412, 2.026, 10.601], [5.107, 6.162, 10.449], [9.384, 10.019, 6.635], [2.674, 8.983, 6.188], [4.204, 9.258, 6.765], [2.622, 1.268, 6.658], [8.585, 3.684, 6.671], [8.774, 4.814, 7.852], [2.877, 6.382, 7.577], [2.342, 0.923, 9.849], [6.706, 0.15, 6.439], [2.934, 7.616, 5.306], [1.292, 8.655, 7.02], [9.805, 10.299, 20.178], [8.154, 0.487, 7.166], [1.854, 2.555, 6.08], [8.26, 9.099, 10.828], [3.189, 4.635, 9.463], [8.011, 0.774, 13.265], [5.281, 3.569, 10.626], [9.471, 7.399, 7.238], [6.104, 3.599, 12.023], [7.084, 4.106, 6.081], [7.214, 6.948, 11.851], [9.143, 4.0, 12.048], [6.431, 0.868, 10.988], [4.86, 7.571, 12.748], [10.009, 3.853, 5.825], [5.543, 4.683, 8.228], [3.3, 9.814, 12.891], [9.803, 7.11, 11.337], [8.326, 7.491, 10.828], [5.709, 5.013, 12.753], [1.819, 9.734, 12.215], [2.164, 1.002, 8.218], [5.688, 6.429, 11.942], [2.068, 5.464, 8.641], [9.87, 4.607, 10.715], [3.89, 1.202, 10.222], [7.665, 3.515, 11.618], [8.352, 6.4, 7.87], [6.032, 5.204, 6.754], [10.206, 9.215, 9.011], [9.421, 3.251, 24.049], [1.915, 10.112, 23.43], [10.133, 1.765, 21.837], [4.765, 1.857, 18.607], [3.042, 8.086, 21.966], [10.245, 5.017, 22.028], [3.357, 8.512, 23.879], [0.379, 4.871, 17.289], [4.715, 3.532, 20.844], [9.017, 8.334, 20.487], [9.999, 8.596, 25.694], [5.932, 3.57, 22.782], [1.946, 1.517, 25.355], [3.126, 1.475, 23.692], [6.58, 9.722, 17.973], [5.079, 5.635, 22.744], [0.962, 3.367, 21.503], [4.175, 3.294, 23.845], [8.732, 1.333, 23.845], [0.843, 10.47, 21.631], [0.331, 8.543, 21.6], [6.856, 4.668, 24.59], [6.049, 10.392, 22.749], [9.756, 7.522, 17.038], [9.812, 6.946, 23.808], [7.258, 7.658, 25.62], [5.983, 6.532, 24.669], [10.311, 3.688, 19.729], [9.926, 10.087, 23.554], [1.55, 3.468, 23.556], [2.026, 8.563, 25.509], [4.748, 1.336, 22.033], [5.526, 4.414, 18.493], [0.672, 6.838, 25.269], [1.769, 6.727, 23.57], [2.181, 1.684, 21.939], [8.845, 5.025, 20.434], [2.832, 4.696, 18.401], [1.938, 4.943, 25.578], [3.652, 1.692, 20.379], [4.714, 9.263, 18.367], [7.652, 3.265, 19.559], [8.459, 10.004, 14.688], [2.054, 2.796, 19.798], [8.765, 5.155, 23.81], [2.575, 10.324, 20.308], [8.66, 1.46, 20.235], [1.338, 2.316, 17.154], [1.275, 6.788, 21.446], [3.069, 5.088, 23.87], [0.557, 3.3, 25.25], [10.147, 6.647, 20.09], [8.428, 8.455, 24.215], [9.941, 1.335, 25.537], [3.74, 8.593, 19.998], [7.751, 4.291, 22.013], [8.021, 5.633, 18.355], [7.425, 10.248, 24.213], [3.794, 5.188, 19.974], [9.962, 5.126, 25.59], [8.029, 8.593, 18.734], [5.442, 8.303, 23.432], [7.463, 6.74, 23.256], [5.397, 9.233, 21.071], [3.987, 6.679, 24.93], [4.353, 10.436, 24.117], [7.617, 0.945, 21.735], [7.801, 8.819, 22.025], [6.139, 7.337, 21.691], [4.683, 5.938, 16.412], [6.813, 2.092, 23.741], [0.733, 10.185, 25.143], [1.456, 6.788, 13.41], [5.812, 2.324, 12.992], [9.004, 5.09, 13.198], [2.424, 6.994, 19.809], [1.079, 10.11, 17.747], [2.453, 4.974, 21.617], [9.482, 1.374, 18.055], [6.817, 2.723, 16.877], [6.242, 2.863, 18.43], [0.866, 0.47, 12.705], [7.246, 10.215, 16.163], [0.32, 6.502, 14.761], [4.378, 8.522, 15.536], [3.616, 7.053, 15.78], [6.667, 7.667, 16.869], [0.598, 6.353, 16.532], [10.162, 0.411, 15.498], [1.27, 3.858, 18.397], [8.215, 5.846, 15.689], [8.609, 8.145, 14.199], [2.991, 6.43, 14.261], [4.975, 6.813, 20.082], [8.122, 6.818, 17.147], [2.153, 7.25, 16.767], [5.826, 10.064, 13.222], [7.694, 6.678, 20.613], [9.102, 6.465, 14.199], [0.296, 0.925, 17.072]]}, "structure_after_r2SCAN": {"cell_angstrom": [10.5, 10.5, 31.0], "elements": "O O Si Si Si O O O Si O O Si O O Si O Si O Si Si O O O O O Si O Si O O O O Si O Si Si O O Si O O O O Si O O O O O O Si O O Si O O O O O O Si O Si O Si Si O O O Si Si O O O O O O O Hf O O Hf O Hf O Hf Hf O Hf O Hf Hf O O Hf O O O Hf O O O O O O Hf O O Hf O O Hf O O Hf O Hf O Hf O Hf Hf Hf O Hf O Hf O O O Hf O O O O O O O O O Hf O O Hf Al O O O O O O O Tc O O O O Tc O Al O Al O O O O Tc O O O Al Tc", "tags": "1110001110011001101110100001111000000010001001111010111100111110101110002211112111212211122112112221222112211121111121111221221112121211221111121111111111111111111111111111", "positions_angstrom": [[4.915, 9.328, 10.856], [9.66, 0.787, 10.706], [0.36, 5.92, 10.972], [5.177, 0.056, 7.045], [10.236, 8.836, 7.431], [8.065, 0.122, 8.744], [7.217, 0.673, 19.074], [1.991, 9.981, 10.583], [6.576, 0.918, 12.632], [1.141, 4.42, 7.824], [4.697, 5.555, 5.864], [0.248, 1.53, 11.64], [10.084, 2.716, 12.488], [2.021, 5.082, 5.46], [1.091, 3.98, 6.258], [1.31, 8.354, 12.784], [4.729, 9.181, 12.457], [6.965, 6.523, 7.008], [9.09, 10.075, 9.841], [4.795, 4.772, 9.662], [1.122, 6.324, 9.603], [5.476, 10.496, 8.608], [8.063, 6.845, 9.386], [4.266, 1.364, 6.646], [8.49, 2.088, 7.015], [3.159, 6.142, 5.99], [2.283, 10.496, 5.674], [5.213, 0.259, 10.145], [1.389, 5.677, 12.167], [1.421, 2.012, 10.607], [5.114, 6.171, 10.452], [9.384, 10.019, 6.635], [2.674, 8.983, 6.188], [4.204, 9.258, 6.765], [2.622, 1.268, 6.658], [8.585, 3.684, 6.671], [8.774, 4.814, 7.852], [2.877, 6.382, 7.577], [2.359, 0.921, 9.847], [6.706, 0.15, 6.439], [2.934, 7.616, 5.306], [1.292, 8.655, 7.02], [9.936, 10.1, 20.259], [8.154, 0.487, 7.166], [1.854, 2.555, 6.08], [8.264, 9.092, 10.823], [3.195, 4.641, 9.469], [8.029, 0.772, 13.308], [5.319, 3.587, 10.631], [9.471, 7.399, 7.238], [6.124, 3.622, 12.04], [7.084, 4.106, 6.081], [7.235, 6.945, 11.857], [9.187, 4.015, 12.098], [6.453, 0.877, 10.999], [4.879, 7.59, 12.742], [10.009, 3.853, 5.825], [5.543, 4.683, 8.228], [3.33, 9.846, 12.891], [9.827, 7.123, 11.35], [8.349, 7.485, 10.832], [5.707, 5.033, 12.762], [1.851, 9.734, 12.216], [2.164, 1.002, 8.218], [5.705, 6.44, 11.939], [2.068, 5.464, 8.641], [9.911, 4.621, 10.767], [3.904, 1.212, 10.224], [7.696, 3.567, 11.679], [8.352, 6.4, 7.87], [6.032, 5.204, 6.754], [10.206, 9.215, 9.011], [9.572, 3.06, 24.138], [2.066, 9.92, 23.52], [10.287, 1.601, 21.864], [4.904, 1.67, 18.678], [3.195, 7.904, 22.052], [10.386, 4.819, 22.129], [3.509, 8.32, 23.968], [0.571, 4.792, 17.335], [4.896, 3.326, 20.917], [9.195, 8.148, 20.593], [10.151, 8.404, 25.783], [6.102, 3.388, 22.91], [2.097, 1.325, 25.445], [3.278, 1.284, 23.782], [6.694, 9.535, 18.029], [5.234, 5.449, 22.846], [1.131, 3.203, 21.579], [4.326, 3.102, 23.934], [8.884, 1.141, 23.934], [1.001, 10.289, 21.713], [0.484, 8.364, 21.703], [7.008, 4.476, 24.679], [6.188, 10.188, 22.854], [9.934, 7.45, 17.188], [9.963, 6.754, 23.897], [7.41, 7.467, 25.71], [6.134, 6.34, 24.758], [10.536, 3.618, 19.776], [10.077, 9.895, 23.643], [1.702, 3.276, 23.645], [2.178, 8.372, 25.598], [4.878, 1.123, 22.127], [5.698, 4.23, 18.572], [0.824, 6.646, 25.358], [1.92, 6.536, 23.66], [2.327, 1.511, 22.018], [9.005, 4.844, 20.527], [3.033, 4.558, 18.435], [2.09, 4.751, 25.668], [3.805, 1.506, 20.476], [4.838, 9.108, 18.448], [7.844, 3.067, 19.619], [8.558, 9.995, 14.71], [2.254, 2.664, 19.87], [8.917, 4.964, 23.899], [2.718, 10.128, 20.402], [8.781, 1.247, 20.343], [1.461, 2.241, 17.176], [1.443, 6.613, 21.54], [3.221, 4.897, 23.959], [0.709, 3.108, 25.339], [10.314, 6.473, 20.199], [8.58, 8.263, 24.305], [10.093, 1.143, 25.626], [3.896, 8.401, 20.092], [7.899, 4.091, 22.087], [8.197, 5.508, 18.453], [7.577, 10.057, 24.302], [3.951, 4.989, 20.051], [10.113, 4.934, 25.679], [8.199, 8.373, 18.766], [5.594, 8.112, 23.521], [7.613, 6.548, 23.342], [5.561, 9.026, 21.149], [4.139, 6.487, 25.02], [4.505, 10.244, 24.206], [7.745, 0.74, 21.831], [7.962, 8.627, 22.109], [6.289, 7.131, 21.786], [4.807, 5.841, 16.395], [6.968, 1.899, 23.842], [0.885, 9.993, 25.232], [1.541, 6.789, 13.448], [5.842, 2.336, 12.999], [9.094, 5.094, 13.27], [2.581, 6.809, 19.895], [1.266, 10.05, 17.782], [2.615, 4.795, 21.703], [9.653, 1.251, 18.174], [6.95, 2.492, 16.981], [6.384, 2.67, 18.534], [0.871, 0.451, 12.703], [7.39, 10.053, 16.229], [0.436, 6.502, 14.828], [4.515, 8.453, 15.612], [3.741, 6.985, 15.822], [6.73, 7.491, 17.068], [0.721, 6.291, 16.6], [10.263, 0.361, 15.573], [1.44, 3.772, 18.464], [8.404, 5.898, 15.795], [8.745, 8.149, 14.221], [3.082, 6.418, 14.298], [5.127, 6.612, 20.177], [8.272, 6.771, 17.326], [2.301, 7.165, 16.834], [5.841, 10.077, 13.23], [7.859, 6.499, 20.691], [9.215, 6.466, 14.276], [0.436, 0.848, 17.142]]}, "run_times": ["melt and quench of 2 cells with the learned potential PET-MAD, 64 runs (172 atoms): 3,551 to 6,414 s each on 4 vCPUs (AMD EPYC, Intel Xeon).", "r²SCAN relaxation, 128 runs (172 atoms): 168 to 1,793 s each on 16 vCPUs (AMD EPYC, Intel Xeon).", "HSE06 single point, 2 runs (172 atoms): 1,101 to 1,253 s each on 16 vCPUs (AMD EPYC, Intel Xeon)."]}